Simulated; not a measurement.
{"film": "amorphous In–Sn oxide (In:Sn = 9:1)", "defect": "one H in an oxygen vacancy", "series": "Single H atoms in oxygen vacancies in amorphous In–Sn oxide (In:Sn = 9:1), from site to site", "method": "Plane-wave PAW DFT in our DFT code, at the one k-point (¼, ¼, ¼) and at the film's own fixed lattice. r²SCAN found the structures, with the middle of a smooth cutoff at 330 eV in the searches and then at 540 eV. HSE06, DD-PBE0 and HISS are single points at those structures, at 510 eV. DD-PBE0 has 1/ε∞ = 0.242 of exact exchange, by the film's calculated ε∞, and HISS is a double range-separated hybrid. An even number of electrons was relaxed without spin, and then tested for a lower magnetic state in r²SCAN, but in the hybrids only at saddles with a narrow gap. \"HSE06, relaxed\" is no single point, but has each structure converged again in HSE06. At each charge DFT relaxed starting structures about the site, and for a full shell that stayed there a learned potential proposed more. The lowest form at the site was taken, which needn't be the lowest in the cell. Where hops were searched, it then settled, step by step, into any lower minimum that it reaches with its electrons kept, either over less than 0.2 eV or, if that minimum is no hop away, by a way no higher than its lowest hop. Values are for the settled form unless they say otherwise. Only forms with the H on metal were searched, and a hydroxyl beside trapped electrons may lie lower, as one did by 1.1 eV in r²SCAN in a cell of amorphous SnO₂. Further electrons count as the defect's if a metal within 4.2 Å of the H has a good share of them, so their trap may be a new bond beside it. Some starts at −1 moved metals, an O or the H by 1 to 3 Å to make room for one, and how fast such a form arises is unknown. The learned potential followed up only the first round of those starts, and only where that gave a new or lower form. A formation energy has the Fermi level at the conduction edge, counts O from ½O₂ and H from ½H₂ at rest, and has Kumagai and Oba's correction for a charge's images. A level (q/q′) is the Fermi level at which those charges tie. Levels are counted from the same method's conduction edge in the perfect cell, with its atoms at rest, so a negative one is in the gap and a positive one in the band. That edge is at Γ, from a 2×2×2 mesh. Electrons that spread over more than a quarter of the atoms are the band's, and give no value. Atoms' shares and charges, lengths and harmonic wavenumbers are r²SCAN's. A free energy adds the ideal gas and three modes for each atom that comes or goes, and no other change in the film's vibrations or edges. To see whether the glass itself had relaxed, each full shell's form was undone, with any missing O put back in the best of up to 25 holes. A form one hop away wasn't, and may include such a gain. It's the end of one of the lowest few hops, and others may end lower. A metal counts as bonded to O and to H within 2.65 and 2.45 Å for In and 2.6 and 2.35 Å for Sn. A bond to O is broken or made if it passes that by 0.15 Å on both sides. Coordinates are in Å from the O, the vacant site, the H or the middle of two H.", "film's_making": "The film is modelled by 6 cubic and periodic cells of 153 atoms, with no surface and no hydrogen of their own. They're fully oxidised (In at +3, Sn at +4), so no cation dopes them, and they have no carriers. A learned potential cooled each from a melt, at 30 K/ps from 1,900 to 700 K, at no pressure. Its cations began mixed at random, and cells so small can't show whether they would separate. 6 more of this film's cells were dropped for beginning to crystallise. r²SCAN relaxed the cells to zero pressure, though a cube keeps a shear stress, mostly of 1 to 2 GPa, and aged them: it put a vacancy (neutral, and +2) or a proton at each O, or a hydride beside each metal atom, relaxed, undid that and relaxed again, and kept forms that were over 0.04 eV lower with no O–O or metal–metal bond. A wider search can still find lower ones. A sputtered or ALD film isn't made so, and its structure may differ.", "known_errors": "A random sample of defects was repeated, across some tens of amorphous oxides of In or Sn with various other cations. At the same structures, 34 r²SCAN levels differed in VASP by 0.03 eV, and 70 formation energies by 0.05 (root mean squares; 2 and 4% of the gap). From each method's conduction edge, 136 levels lay on average 0.53 eV higher in r²SCAN than in the RPA with G₀W₀'s edge, and 0.38 higher in HSE06 (20 and 14% of G₀W₀'s gap). DD-PBE0's and HISS's differed from the RPA's by 2 and 4% of it (root mean squares), though their gaps are 19 and 23% wider. None of those was a one-electron level, or that of a hydroxyl's own search. The following tests are of the same methods in amorphous In–Ga–Zn oxides, and not in this film. At 34 sites r²SCAN's search was repeated with twice the effort and another seed. Of their 60 forms, 49 kept their energy within 0.05 eV. Seven came out lower, by up to 0.4 eV (about 30% of r²SCAN's gap), and four higher, by up to 0.75. Forms in five compositions were relaxed again in cells eight times as large, in r²SCAN at the lower cutoff and with no new search. Some bare vacancies then gave their electrons to the band, and fell by 0.4 to 1.5 eV (30% of r²SCAN's gap or more), so the small cell can hold forms that a film wouldn't. They were all three neutral ones whose filled level lay within 0.3 eV of the conduction edge, three of 13 from there to 0.7, and seven of nine at +1 within 0.6, but none of 13 deeper forms. With electrons kept at the defect, 39 levels moved by 0.05 eV (root mean square; 4% of that gap), and 81 formation energies by 0.06, but 20 others, in which more than five atoms move over 0.5 Å, by 0.18 (15%). Those tests were made before starts that rearrange the film were added at −1. With about twice the starts, that form's energy then stayed within 0.05 eV at 11 of 16 sites, fell at two, by up to 0.7 eV (about half of r²SCAN's gap), and rose at three, by up to 0.5. In cells eight times as large, 20 forms with two electrons trapped beside one H were relaxed again too. Five of the nine whose filled level lay over r²SCAN's conduction edge or within 0.3 eV of it gave them to the band, but none of 11 deeper ones. With their electrons kept, their levels moved by 0.05 eV (root mean square; 3% of r²SCAN's gap).", "lab_check": "Nothing that this method gives for defects in this film has been checked against measurements. Against six measured amorphous oxides with Sn or Mg, HSE06's gaps were on average 31% too narrow, and HISS's and DD-PBE0's 12 and 15% off (root mean squares). What follows is of the same method in oxides of In, Ga and Zn alone. We found no measured thermodynamic level or formation energy of this defect in an amorphous film, so those and their trends with composition are unchecked. In crystalline ZnO, r²SCAN makes H on an O site a shallow donor, as is observed. Five of hydrogen's harmonic wavenumbers in crystalline ZnO and In₂O₃ were 5.3% from measured ones in r²SCAN (root mean square, with the stretches' anharmonicity taken out), which just misses our bar of 5%. This defect's two were 8% low and 5% high. HSE06's gap of amorphous InGaZnO₄ is 21% under measured ones, and DD-PBE0's and HISS's are 8 to 9% over.", "cell": {"atoms": "In54 Sn6 O93", "side_Å": 12.55, "film's_density_g/cm³": 6.94}, "site": "cell 5, site 128 (InSn2), an O that was chosen at random, apart from its cell's others", "that_O_in_the_perfect_film": {"its_metals_(and_how_many_O_each_has)": "Sn at 2.05 Å (6 O), Sn at 2.10 Å (6 O), In at 2.26 Å (6 O)", "Bader_charge_e": -1.29, "electron's_potential_energy_over_the_mean_at_O_eV": -0.24, "atoms_within_3.5_Å_xyz": "O 0.00 0.00 0.00; Sn 2.04 -0.22 0.02; Sn -0.92 1.75 0.70; In -0.98 -1.72 1.09; O -1.25 0.57 2.29; O 2.12 0.78 1.75; O 1.97 -1.12 -1.95; O -0.46 2.90 -1.03; O -2.75 1.46 -0.23; O 2.55 1.47 -1.09; O -1.47 0.12 -2.78; O 0.42 -1.64 2.71; O -0.17 -3.21 -0.26; O -2.67 -1.80 -0.15; O 2.50 -1.97 0.90; In 0.68 0.47 3.27; O 0.54 2.98 1.67; In 0.55 -0.44 -3.41"}, "cell's_gap_eV": {"r²SCAN": 1.13, "HSE06": 2.03, "DD-PBE0": 2.64, "HISS": 2.96, "HSE06, relaxed": 2.07}, "calculated_static_permittivity_in_the_correction": 17.5, "charges": [{"charge": "+1", "starting_structures": "26", "hydrogen_is": "H on metal", "hydrogen": [{"nearest_O_Å": 2.487, "its_metals": "Sn at 1.78 Å (5 O), In at 2.32 Å (5 O)", "Bader_charge_e": -0.43}], "from_the_chosen_site_Å": 0.53, "film's_change": {"furthest_move": "O by 0.59 Å", "move_over_0.5_Å": "1 O", "bonds_broken": "1 In–O"}, "atoms_within_3.5_Å_xyz": "H 0.00 0.00 0.00; Sn 1.77 0.10 0.17; In -1.31 -1.41 1.29; O -1.31 0.75 1.97; O 1.72 -0.74 -1.84; O 1.71 1.16 1.86; O -0.44 -2.76 -0.12; Sn -1.34 2.40 0.94; O -1.67 0.50 -2.38; O 2.28 -1.62 1.09; O 2.23 1.86 -0.91; O 0.14 -1.34 2.86; In 0.29 -0.06 -3.27; O -2.97 -1.39 0.03; O -0.76 3.30 -0.82; In 0.32 0.77 3.40", "H's_wavenumbers_cm⁻¹": [1616, 821, 586], "formation_energy_eV": {"r²SCAN": 2.86, "HSE06": 2.64, "DD-PBE0": 2.93, "HISS": 3.12, "HSE06, relaxed": 2.68}, "of_which_the_images'_correction_in_r²SCAN_eV": 0.08, "to_add_for_a_free_energy_eV": {"for its O, against 0.2 bar of O₂": {"100 °C": -0.39}, "for its H, against 0.05 bar of H₂": {"100 °C": 0.3, "250 °C": 0.42}, "note": "Those two gases can't be in equilibrium together. In H₂, water sets a far lower potential for O, which wasn't calculated."}}, {"charge": "0", "starting_structures": "5, of which 5 gave electrons to the conduction band", "no_form": "r²SCAN found none here, and the hybrids weren't tried."}, {"charge": "−1", "starting_structures": "71, of which 59 gave electrons to the conduction band", "hydrogen_is": "H on metal", "hydrogen": [{"nearest_O_Å": 2.521, "its_metals": "Sn at 1.71 Å (5 O), Sn at 2.21 Å (4 O)", "Bader_charge_e": -0.39}], "trapped_electrons": {"of_the_highest_filled_level": "Sn with 4 O has 22% (and gains 0.91 e), In with 5 O has 7% (and gains 0.20 e)", "closest_of_those_metals": "Sn–In at 2.97 Å, against 3.53 in the perfect film"}, "from_the_chosen_site_Å": 1.01, "film's_change": {"furthest_move": "Sn by 0.69 Å", "move_over_0.5_Å": "1 Sn and 1 In", "bonds_broken": "1 In–O and 1 Sn–O", "bonds_made": "2 In–O"}, "atoms_within_3.5_Å_xyz": "H 0.00 0.00 0.00; Sn -0.78 1.02 1.13; Sn 1.58 -1.48 0.44; O -0.44 2.39 -0.69; O 2.46 0.53 -0.50; O -1.24 -0.78 -2.21; O -2.66 0.67 0.21; O -1.05 -0.41 2.55; In -1.97 1.11 -1.75; O 2.01 -0.43 2.15; O 0.84 2.17 1.96; In 1.50 2.17 -1.76; In -0.87 -2.71 1.56; O 2.09 -2.05 -1.62; In 0.72 -1.35 -3.08; O 1.05 0.74 -3.21; In 2.73 1.39 1.63", "H's_wavenumbers_cm⁻¹": [1865, 817, 637], "trapped_electrons'_Kohn–Sham_level_eV": {"r²SCAN": 0.38, "HSE06": -0.08, "DD-PBE0": -0.67, "HISS": -0.59, "HSE06, relaxed": -0.2}, "formation_energy_eV": {"r²SCAN": 5.23, "HSE06": 4.85, "DD-PBE0": 4.58, "HISS": 4.85, "HSE06, relaxed": 4.8}, "of_which_the_images'_correction_in_r²SCAN_eV": 0.07, "to_add_for_a_free_energy_eV": {"for its O, against 0.2 bar of O₂": {"100 °C": -0.39}, "for its H, against 0.05 bar of H₂": {"100 °C": 0.32}, "note": "Those two gases can't be in equilibrium together. In H₂, water sets a far lower potential for O, which wasn't calculated."}}], "level_(+1/−1)_from_the_conduction_edge_eV": {"r²SCAN": 1.19, "HSE06": 1.11, "DD-PBE0": 0.83, "HISS": 0.86, "HSE06, relaxed": 1.06}, "stable_charge_at_the_conduction_edge,_before_any_hop": {"r²SCAN": "+1", "HSE06": "+1", "DD-PBE0": "+1", "HISS": "+1", "HSE06, relaxed": "+1"}, "those_methods_agree_on_it": true, "formation_energy_of_this_site's_vacancy_with_no_H,_before_any_settling_elsewhere,_by_charge_eV": {"+2": {"r²SCAN": 2.93, "HSE06": 2.79, "DD-PBE0": 3.35, "HISS": 3.75, "HSE06, relaxed": 2.87}, "0": {"r²SCAN": 3.68, "HSE06": 3.37, "DD-PBE0": 3.38, "HISS": 3.74, "HSE06, relaxed": 3.36}}, "energy_of_filling_it_from_H₂,_for_each_H,_with_electrons_at_the_conduction_edge_eV": {"from charge 0 to +1": {"r²SCAN": -0.82, "HSE06": -0.73, "DD-PBE0": -0.45, "HISS": -0.62, "HSE06, relaxed": -0.68}, "from charge +2 to +1": {"r²SCAN": -0.07, "HSE06": -0.15, "DD-PBE0": -0.43, "HISS": -0.62, "HSE06, relaxed": -0.2}}, "notes": ["At charge −1, in r²SCAN, HSE06 and relaxed HSE06, the highest filled level lies over the conduction edge or within 0.3 eV of it, so in a larger cell the band may take its electrons."], "note_on_the_runs": "A run of rough relaxations has up to four, with the time of all and the steps of the longest.", "run_times": ["rough r²SCAN relaxations of a search, in our DFT code, 35 runs (153 atoms): 78 to 2,553 s each on 4 vCPUs (AMD EPYC, Intel Xeon).", "relaxations with a learned potential, and not DFT, 2 runs (153 atoms): 6 to 7 s each on one shared H100.", "r²SCAN relaxation and single point, in our DFT code, 3 runs (153 atoms): 159 to 261 s each on 8 vCPUs (AMD EPYC, Intel Xeon).", "single points in HSE06, DD-PBE0, HISS, with the search for lower states, in our DFT code, 2 runs (153 atoms): 542 to 1,558 s each on 16 vCPUs (Intel Xeon).", "HSE06 relaxation and single point, in our DFT code, 2 runs (153 atoms): 325 to 406 s each on 16 vCPUs (AMD EPYC, Intel Xeon).", "r²SCAN force constants by finite differences, in our DFT code, 3 runs (153 atoms): 166 to 628 s each on 8 vCPUs (Intel Xeon).", "the molecule O₂ in each method, in our DFT code (2 atoms): 290 s on 8 vCPUs (AMD EPYC).", "the molecule H₂ in each method, in our DFT code (2 atoms): 97 s on 8 vCPUs (AMD EPYC).", "single points in HSE06, DD-PBE0, HISS, with the search for lower states, in our DFT code (153 atoms): 47 s on one H100.", "HSE06 relaxation and single point, in our DFT code (153 atoms): 23 s on one H100.", "single points in r²SCAN, HSE06, DD-PBE0, HISS, with the search for lower states, in our DFT code (153 atoms): 2,232 s on 32 vCPUs (AMD EPYC).", "single points in HSE06, with the search for lower states, in our DFT code (153 atoms): 894 s on 32 vCPUs (AMD EPYC)."]}